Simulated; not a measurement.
{"material": "WIr₃ on GaAs(001)", "family": "metallic compounds on III–V and II–VI semiconductors", "design": {"semiconductor": "GaAs", "face": "(001)", "contact": "WIr3"}, "name": "WIr₃ on GaAs(001)", "semiconductor": "GaAs", "semiconductor_face": "(001)", "contact": "WIr3", "contact_structure": "relaxed from COD 1538094", "contact_space_group": "P6_3/mmc", "spin": "none, so any magnetic order is left out", "terminating_element": null, "segregated_element": null, "method": "Periodic cells of alternating semiconductor and contact, each with two interfaces and its own orientation of the contact, which takes the strain. The learned potential PET-MAD chose each cell's endings and arrangement. Our DFT code then relaxed all but the semiconductor's middle in r²SCAN (PAW, 480 eV). A barrier joins r²SCAN's Fermi level to the bulk's HSE06 band edges through the electrostatic potential in that middle, with spin–orbit coupling in the valence edge. It and the interface energy are means of the cell's two interfaces. The interface energy is against the bulk semiconductor and the strained contact, whose strain energy is the learned potential's, at the chemical potentials given, which are in the middle of any range that is left free, and against the pure element for any added atoms. That with no reservoir has each cell at the potentials that favour it least, of those that the two crystals allow. A relaxation has settled once its forces are under 0.12 eV/Å and the next step promises under 0.03 eV, or once they are under 0.35 eV/Å and two steps have gained under 0.03 eV.", "check_against_measurements": {"summary": "This method failed its comparison with measurements on such contacts. Against 47 published barriers of cleanly laid contacts on III–V crystals, nearly all pure metals and two on an antimony-covered face, it was 0.30 eV off (root mean square), and 0.19 eV too low on average. The difference between two contacts on one crystal was 0.22 eV off, which is worse than the 0.17 eV of predicting none, though the difference between two semiconductors under one metal did beat that. These compounds, the ordered alloys and interface energies are unchecked. So these values are this method's, and aren't known to be a real contact's.", "properties": {}}, "notes": ["arsenic's chemical potential is against its layers as r²SCAN relaxed them, which lie much further apart than in grey arsenic", "every interface is clean and at 0 K; the search lets the outer 3 to 4 Å of each crystal mix, which for a reactive metal can take up most or all of the contact, as that may be only 11 Å thick", "the search is short and can miss the lowest arrangement, and the barriers have no image lowering or band bending", "the k-mesh is shifted to leave out the zone's centre, so states at a band's very edge aren't sampled; a negative barrier means that the Fermi level lies in the band, and its size is rough", "VASP supplied the band edges' small steps from the k-mesh to the true extrema, and the spin–orbit shift"], "electron_barrier_eV": 0.59, "hole_barrier_eV": 0.64, "hse06_band_gap_eV": 1.23, "interface_energy_J_per_m2": 1.62, "interface_energy_with_no_reservoir_J_per_m2": 1.81, "values_are": "means over the cells", "cells_without_a_result": 0, "barrier_standard_error_eV": 0.08, "barrier_standard_error_is": "from the 0.14 eV by which such a contact's cells usually scatter", "chemical_potentials_against_the_elements_eV": {"Ga": -0.45, "As": -0.45, "W": -0.73, "Ir": -0.24}, "cells": [{"contact_face": "(0001)", "contact_strains_percent": [2.9, -0.9], "area_angstrom2": 80.4, "formula": "As43Ga41Ir74W24", "electron_barrier_eV": 0.58, "hole_barrier_eV": 0.65, "interface_energy_J_per_m2": 1.71, "rough_electron_barriers_at_the_semiconductors_upper_and_lower_faces_from_the_field_in_its_middle_eV": [0.7, 0.46], "k_mesh": [6, 2, 1], "largest_force_eV_per_angstrom": 0.062, "relaxation_settled": true, "thickest_mixed_layer_angstrom": 0.6, "contact_atoms": 98, "contact_atoms_over_3.6_angstrom_from_the_semiconductors": 72, "structure_from_the_learned_potential": {"lattice_angstrom": [[4.01, 4.01, 0.0], [-12.029, 8.019, 0.0], [-3.372, 0.03, 41.543]], "species": ["W", "W", "W", "Ir", "Ir", "Ir", "Ir", "Ir", "Ir", "Ir", "Ir", "Ir", "W", "W", "Ir", "Ir", "Ir", "Ir", "Ir", "W", "Ir", "Ir", "Ir", "Ir", "As", "As", "As", "As", "Ga", "Ir", "Ga", "Ga", "Ga", "Ga", "Ga", "As", "As", "As", "As", "As", "Ga", "Ga", "Ga", "Ga", "Ga", "As", "As", "As", "As", "As", "Ga", "Ga", "Ga", "Ga", "Ga", "As", "As", "As", "As", "As", "Ga", "Ga", "Ga", "Ga", "Ga", "As", "As", "As", "As", "As", "Ga", "Ga", "Ga", "Ga", "Ga", "As", "As", "As", "As", "As", "Ga", "Ga", "Ga", "Ga", "Ga", "As", "As", "As", "As", "As", "Ga", "Ga", "Ga", "Ga", "Ga", "As", "As", "As", "As", "As", "Ga", "Ga", "Ga", "Ir", "Ga", "Ga", "As", "As", "As", "As", "Ir", "Ir", "Ir", "W", "Ir", "Ir", "W", "Ir", "Ir", "Ir", "W", "Ir", "Ir", "Ir", "Ir", "Ir", "Ir", "Ir", "Ir", "Ir", "Ir", "W", "W", "W", "Ir", "Ir", "Ir", "Ir", "Ir", "Ir", "Ir", "Ir", "Ir", "W", "W", "W", "Ir", "Ir", "Ir", "Ir", "Ir", "Ir", "Ir", "Ir", "Ir", "W", "W", "W", "Ir", "Ir", "Ir", "Ir", "Ir", "Ir", "Ir", "Ir", "Ir", "W", "W", "W", "Ir", "Ir", "Ir", "Ir", "Ir", "Ir", "Ir", "Ir", "Ir", "W", "W", "W"], "cartesian_positions_angstrom": [[-5.193, 8.893, -15.372], [1.513, 2.226, -15.339], [-3.831, 3.557, -15.301], [-4.52, 6.203, -15.394], [3.514, 4.226, -15.391], [-2.468, 8.235, -15.38], [-9.837, 7.552, -15.375], [-1.132, 2.934, -15.351], [-7.173, 6.901, -15.367], [-7.865, 9.581, -15.358], [-1.81, 5.539, -15.35], [0.801, 4.904, -15.289], [-2.977, 6.674, -13.316], [-1.603, 1.337, -13.294], [-7.685, 5.293, -13.253], [-10.927, 8.674, -13.232], [-6.307, 9.98, -13.233], [-5.642, 7.357, -13.218], [-8.971, 10.794, -13.177], [-8.317, 7.978, -13.147], [-2.314, 3.959, -13.095], [-4.998, 4.672, -13.107], [0.36, 3.271, -13.04], [-0.373, 6.025, -12.985], [-4.407, 6.292, -11.317], [-8.172, 9.644, -11.188], [0.179, 1.453, -11.148], [-8.097, 6.381, -11.143], [-1.698, 7.313, -11.069], [2.034, 4.196, -10.982], [-0.544, 4.52, -10.931], [-2.682, 2.608, -10.931], [-6.119, 10.082, -9.874], [-6.166, 6.216, -9.606], [1.986, 1.975, -9.496], [-1.992, 4.076, -8.896], [-5.987, 3.996, -8.669], [1.993, 4.172, -8.478], [-6.036, 8.195, -8.326], [-10.074, 7.935, -8.305], [-0.111, 3.957, -7.227], [-3.947, 4.003, -7.264], [-3.945, 7.973, -7.099], [3.931, 4.027, -6.993], [-8.037, 8.014, -6.947], [-0.014, 2.044, -5.662], [-7.989, 5.962, -5.654], [-8.041, 10.035, -5.614], [-0.008, 5.999, -5.772], [-3.988, 5.96, -5.724], [-6.015, 10.024, -4.253], [-2.005, 6.015, -4.253], [-6.015, 6.015, -4.253], [2.005, 2.005, -4.253], [-2.005, 2.005, -4.253], [-10.024, 8.019, -2.835], [-6.015, 4.01, -2.835], [-6.015, 8.019, -2.835], [2.005, 4.01, -2.835], [-2.005, 4.01, -2.835], [-4.01, 8.019, -1.418], [0.0, 4.01, -1.418], [-4.01, 4.01, -1.418], [-8.019, 8.019, -1.418], [0.0, 0.0, -1.418], [-8.019, 6.015, 0.0], [0.0, 6.015, 0.0], [-4.01, 6.015, 0.0], [-8.019, 10.024, 0.0], [0.0, 2.005, 0.0], [-2.005, 6.015, 1.418], [2.005, 2.005, 1.418], [-2.005, 2.005, 1.418], [-6.015, 6.015, 1.418], [-6.015, 10.024, 1.418], [-2.005, 8.019, 2.835], [2.005, 4.01, 2.835], [-2.005, 4.01, 2.835], [-6.015, 8.019, 2.835], [-10.024, 8.019, 2.835], [0.0, 4.01, 4.253], [-8.019, 8.019, 4.253], [0.0, 0.0, 4.253], [-4.01, 4.01, 4.253], [-4.01, 8.019, 4.253], [-0.085, 6.058, 5.655], [-7.949, 9.99, 5.684], [0.035, 1.977, 5.638], [-4.05, 6.024, 5.672], [-7.991, 6.02, 5.754], [-2.031, 2.061, 6.915], [-9.961, 9.919, 7.04], [-2.102, 6.179, 7.114], [-5.995, 9.971, 7.211], [-5.956, 6.101, 7.218], [1.873, 4.015, 8.22], [-1.99, 4.066, 8.324], [-9.916, 7.958, 8.605], [-2.241, 8.152, 8.712], [-5.759, 8.009, 8.847], [-0.129, 0.088, 9.46], [-4.008, 4.033, 9.634], [-0.007, 4.032, 9.749], [-3.906, 8.543, 10.592], [-9.33, 6.634, 10.766], [-6.529, 6.758, 10.893], [-0.258, 1.98, 11.012], [0.442, 6.056, 11.072], [-3.666, 6.032, 11.098], [-8.198, 10.349, 11.132], [-5.853, 8.24, 12.915], [-6.538, 10.934, 12.934], [-7.896, 6.225, 12.954], [-1.88, 2.219, 12.983], [-5.245, 5.527, 12.966], [-2.514, 4.892, 13.033], [-3.152, 7.617, 13.074], [0.105, 4.256, 13.07], [2.858, 3.577, 13.069], [0.886, 1.576, 13.079], [-8.579, 8.896, 13.105], [-0.587, 6.869, 13.1], [-6.974, 9.363, 15.151], [1.706, 4.716, 15.188], [-8.997, 7.323, 15.187], [-2.977, 3.382, 15.199], [-3.666, 6.03, 15.191], [-4.323, 8.709, 15.193], [-0.29, 2.702, 15.207], [-9.643, 10.044, 15.221], [-5.659, 4.062, 15.222], [-6.31, 6.719, 15.149], [-11.656, 8.047, 15.195], [-0.984, 5.359, 15.218], [-5.879, 8.257, 17.384], [-0.524, 6.926, 17.403], [0.814, 1.578, 17.396], [-5.198, 5.6, 17.401], [0.154, 4.255, 17.408], [-6.536, 10.925, 17.386], [-7.864, 6.26, 17.387], [-2.533, 4.93, 17.403], [2.825, 3.599, 17.402], [-8.54, 8.925, 17.4], [-3.204, 7.595, 17.399], [-1.859, 2.258, 17.399], [-8.986, 7.371, 19.583], [-3.64, 6.04, 19.598], [1.705, 4.706, 19.596], [-6.989, 9.372, 19.586], [-5.651, 4.034, 19.595], [-0.307, 2.694, 19.595], [-9.661, 10.052, 19.587], [-4.319, 8.715, 19.586], [-2.98, 3.374, 19.599], [-6.311, 6.705, 19.593], [-0.966, 5.369, 19.601], [-11.657, 8.04, 19.591], [-5.869, 8.259, 21.785], [-0.524, 6.928, 21.796], [0.81, 1.58, 21.78], [-5.192, 5.585, 21.796], [0.15, 4.253, 21.796], [-6.532, 10.93, 21.778], [-7.871, 6.26, 21.782], [-2.526, 4.929, 21.799], [2.82, 3.59, 21.784], [-8.547, 8.935, 21.783], [-3.198, 7.598, 21.788], [-1.863, 2.257, 21.79], [-8.993, 7.37, 23.968], [-3.628, 6.046, 24.0], [1.714, 4.71, 23.982], [-6.994, 9.374, 23.974], [-5.66, 4.023, 23.996], [-0.312, 2.686, 23.983], [-9.668, 10.047, 23.969], [-4.307, 8.703, 23.976], [-2.972, 3.38, 23.997], [-6.313, 6.702, 23.979], [-0.973, 5.377, 23.993], [-11.657, 8.046, 23.978]]}, "structure_relaxed_in_r2scan": {"lattice_angstrom": [[4.01, 4.01, 0.0], [-12.029, 8.019, 0.0], [-3.361, 0.016, 41.448]], "species": ["W", "W", "W", "Ir", "Ir", "Ir", "Ir", "Ir", "Ir", "Ir", "Ir", "Ir", "W", "W", "Ir", "Ir", "Ir", "Ir", "Ir", "W", "Ir", "Ir", "Ir", "Ir", "As", "As", "As", "As", "Ga", "Ir", "Ga", "Ga", "Ga", "Ga", "Ga", "As", "As", "As", "As", "As", "Ga", "Ga", "Ga", "Ga", "Ga", "As", "As", "As", "As", "As", "Ga", "Ga", "Ga", "Ga", "Ga", "As", "As", "As", "As", "As", "Ga", "Ga", "Ga", "Ga", "Ga", "As", "As", "As", "As", "As", "Ga", "Ga", "Ga", "Ga", "Ga", "As", "As", "As", "As", "As", "Ga", "Ga", "Ga", "Ga", "Ga", "As", "As", "As", "As", "As", "Ga", "Ga", "Ga", "Ga", "Ga", "As", "As", "As", "As", "As", "Ga", "Ga", "Ga", "Ir", "Ga", "Ga", "As", "As", "As", "As", "Ir", "Ir", "Ir", "W", "Ir", "Ir", "W", "Ir", "Ir", "Ir", "W", "Ir", "Ir", "Ir", "Ir", "Ir", "Ir", "Ir", "Ir", "Ir", "Ir", "W", "W", "W", "Ir", "Ir", "Ir", "Ir", "Ir", "Ir", "Ir", "Ir", "Ir", "W", "W", "W", "Ir", "Ir", "Ir", "Ir", "Ir", "Ir", "Ir", "Ir", "Ir", "W", "W", "W", "Ir", "Ir", "Ir", "Ir", "Ir", "Ir", "Ir", "Ir", "Ir", "W", "W", "W", "Ir", "Ir", "Ir", "Ir", "Ir", "Ir", "Ir", "Ir", "Ir", "W", "W", "W"], "cartesian_positions_angstrom": [[-5.215, 8.899, -15.342], [1.51, 2.225, -15.309], [-3.843, 3.547, -15.275], [-4.5, 6.215, -15.375], [3.528, 4.22, -15.381], [-2.476, 8.227, -15.345], [-9.827, 7.551, -15.371], [-1.131, 2.917, -15.344], [-7.173, 6.894, -15.354], [-7.861, 9.594, -15.369], [-1.811, 5.539, -15.317], [0.813, 4.88, -15.279], [-2.986, 6.682, -13.292], [-1.608, 1.322, -13.303], [-7.701, 5.309, -13.269], [-10.934, 8.672, -13.248], [-6.316, 9.997, -13.225], [-5.647, 7.359, -13.237], [-8.976, 10.797, -13.18], [-8.308, 7.942, -13.07], [-2.309, 3.949, -13.122], [-5.015, 4.692, -13.06], [0.348, 3.255, -13.016], [-0.398, 6.051, -12.984], [-4.445, 6.353, -11.288], [-8.157, 9.654, -11.184], [0.204, 1.384, -11.149], [-8.132, 6.324, -11.105], [-1.622, 7.309, -11.046], [2.054, 4.199, -10.969], [-0.523, 4.561, -10.936], [-2.638, 2.626, -10.97], [-6.142, 10.076, -9.85], [-6.223, 6.217, -9.592], [1.992, 1.998, -9.515], [-1.974, 4.061, -8.896], [-5.976, 3.996, -8.665], [1.978, 4.19, -8.461], [-6.038, 8.186, -8.3], [-10.052, 7.958, -8.298], [-0.115, 3.938, -7.216], [-3.938, 4.001, -7.252], [-3.946, 7.964, -7.091], [3.931, 4.036, -7.01], [-8.033, 8.014, -6.928], [-0.01, 2.037, -5.648], [-7.989, 5.956, -5.645], [-8.039, 10.047, -5.612], [-0.013, 5.995, -5.762], [-3.991, 5.952, -5.712], [-6.015, 10.024, -4.253], [-2.005, 6.015, -4.253], [-6.015, 6.015, -4.253], [2.005, 2.005, -4.253], [-2.005, 2.005, -4.253], [-10.024, 8.019, -2.835], [-6.015, 4.01, -2.835], [-6.015, 8.019, -2.835], [2.005, 4.01, -2.835], [-2.005, 4.01, -2.835], [-4.01, 8.019, -1.418], [0.0, 4.01, -1.418], [-4.01, 4.01, -1.418], [-8.019, 8.019, -1.418], [0.0, 0.0, -1.418], [-8.019, 6.015, 0.0], [0.0, 6.015, 0.0], [-4.01, 6.015, 0.0], [-8.019, 10.024, 0.0], [0.0, 2.005, 0.0], [-2.005, 6.015, 1.418], [2.005, 2.005, 1.418], [-2.005, 2.005, 1.418], [-6.015, 6.015, 1.418], [-6.015, 10.024, 1.418], [-2.005, 8.019, 2.835], [2.005, 4.01, 2.835], [-2.005, 4.01, 2.835], [-6.015, 8.019, 2.835], [-10.024, 8.019, 2.835], [0.0, 4.01, 4.253], [-8.019, 8.019, 4.253], [0.0, 0.0, 4.253], [-4.01, 4.01, 4.253], [-4.01, 8.019, 4.253], [-0.09, 6.06, 5.66], [-7.956, 10.002, 5.678], [0.027, 1.98, 5.632], [-4.056, 6.02, 5.666], [-7.996, 6.018, 5.739], [-2.032, 2.049, 6.928], [-9.975, 9.937, 7.031], [-2.112, 6.194, 7.131], [-6.002, 9.989, 7.206], [-5.968, 6.109, 7.22], [1.881, 4.011, 8.242], [-1.993, 4.065, 8.324], [-9.877, 7.975, 8.598], [-2.282, 8.167, 8.71], [-5.844, 8.008, 8.814], [-0.09, 0.122, 9.447], [-4.034, 4.031, 9.618], [-0.021, 4.022, 9.781], [-4.004, 8.489, 10.587], [-9.264, 6.654, 10.766], [-6.446, 6.801, 10.956], [-0.22, 1.969, 10.985], [0.421, 6.059, 11.073], [-3.638, 5.996, 11.079], [-8.204, 10.38, 11.138], [-5.808, 8.248, 12.976], [-6.523, 10.92, 12.949], [-7.862, 6.22, 12.96], [-1.869, 2.222, 12.914], [-5.178, 5.534, 13.012], [-2.511, 4.887, 13.076], [-3.145, 7.603, 13.069], [0.131, 4.267, 13.086], [2.878, 3.551, 13.111], [0.865, 1.586, 13.106], [-8.572, 8.92, 13.097], [-0.561, 6.863, 13.14], [-6.98, 9.358, 15.16], [1.717, 4.714, 15.198], [-8.991, 7.338, 15.19], [-2.979, 3.381, 15.226], [-3.644, 6.03, 15.229], [-4.313, 8.709, 15.187], [-0.291, 2.693, 15.234], [-9.652, 10.039, 15.237], [-5.665, 4.051, 15.23], [-6.31, 6.704, 15.132], [-11.647, 8.045, 15.183], [-0.975, 5.338, 15.197], [-5.862, 8.24, 17.381], [-0.516, 6.907, 17.406], [0.833, 1.559, 17.404], [-5.193, 5.572, 17.402], [0.17, 4.232, 17.406], [-6.523, 10.903, 17.372], [-7.851, 6.239, 17.377], [-2.514, 4.904, 17.407], [2.847, 3.583, 17.396], [-8.527, 8.912, 17.374], [-3.195, 7.584, 17.383], [-1.853, 2.241, 17.371], [-8.99, 7.365, 19.552], [-3.643, 6.04, 19.57], [1.705, 4.709, 19.572], [-6.986, 9.374, 19.559], [-5.656, 4.028, 19.572], [-0.31, 2.693, 19.57], [-9.662, 10.054, 19.558], [-4.319, 8.719, 19.56], [-2.983, 3.374, 19.576], [-6.311, 6.696, 19.562], [-0.962, 5.356, 19.568], [-11.652, 8.032, 19.561], [-5.859, 8.24, 21.738], [-0.515, 6.914, 21.751], [0.824, 1.562, 21.735], [-5.183, 5.564, 21.751], [0.161, 4.234, 21.751], [-6.517, 10.91, 21.729], [-7.855, 6.242, 21.739], [-2.513, 4.914, 21.756], [2.843, 3.573, 21.735], [-8.542, 8.922, 21.737], [-3.196, 7.586, 21.745], [-1.856, 2.242, 21.743], [-9.0, 7.376, 23.893], [-3.643, 6.047, 23.928], [1.712, 4.71, 23.91], [-7.002, 9.373, 23.907], [-5.668, 4.022, 23.931], [-0.318, 2.698, 23.918], [-9.67, 10.052, 23.896], [-4.314, 8.698, 23.919], [-2.983, 3.374, 23.919], [-6.311, 6.697, 23.93], [-0.975, 5.368, 23.94], [-11.654, 8.037, 23.933]]}}, {"contact_face": "(10-10)", "contact_strains_percent": [2.9, -3.3], "area_angstrom2": 96.5, "formula": "As51Ga51Ir77W24", "electron_barrier_eV": 0.57, "hole_barrier_eV": 0.66, "interface_energy_J_per_m2": 1.58, "rough_electron_barriers_at_the_semiconductors_upper_and_lower_faces_from_the_field_in_its_middle_eV": [0.41, 0.73], "k_mesh": [6, 2, 1], "largest_force_eV_per_angstrom": 0.109, "relaxation_settled": true, "thickest_mixed_layer_angstrom": 0.7, "contact_atoms": 101, "contact_atoms_over_3.6_angstrom_from_the_semiconductors": 65, "structure_from_the_learned_potential": {"lattice_angstrom": [[4.01, 4.01, 0.0], [-12.029, 12.029, 0.0], [-0.883, -2.744, 38.912]], "species": ["Ir", "Ir", "Ir", "Ir", "Ir", "Ir", "Ir", "Ir", "W", "W", "W", "W", "Ir", "Ir", "Ir", "Ir", "Ir", "Ir", "Ir", "Ir", "W", "W", "W", "W", "Ir", "Ir", "Ir", "Ir", "Ir", "Ir", "Ir", "Ir", "As", "As", "As", "Ga", "Ga", "Ga", "Ga", "Ga", "Ga", "Ga", "As", "As", "As", "As", "As", "As", "Ga", "Ga", "Ga", "Ga", "Ga", "Ga", "As", "As", "As", "As", "As", "As", "Ga", "Ga", "Ga", "Ga", "Ga", "Ga", "As", "As", "As", "As", "As", "As", "Ga", "Ga", "Ga", "Ga", "Ga", "Ga", "As", "As", "As", "As", "As", "As", "Ga", "Ga", "Ga", "Ga", "Ga", "Ga", "As", "As", "As", "As", "As", "As", "Ga", "Ga", "Ga", "Ga", "Ga", "Ga", "As", "As", "As", "As", "As", "As", "Ga", "Ga", "Ga", "Ga", "Ga", "Ga", "As", "As", "As", "As", "As", "As", "Ga", "Ga", "Ga", "Ga", "Ga", "Ga", "As", "Ga", "As", "As", "As", "Ir", "Ir", "As", "Ir", "Ir", "Ir", "As", "Ga", "Ir", "Ir", "Ir", "Ir", "Ir", "Ir", "Ir", "Ir", "W", "Ir", "W", "W", "Ir", "Ir", "Ir", "W", "W", "W", "W", "W", "Ir", "Ir", "Ir", "Ir", "Ir", "Ir", "Ir", "Ir", "Ir", "Ir", "Ir", "Ir", "Ir", "Ir", "Ir", "Ir", "Ir", "Ir", "Ir", "Ir", "Ir", "Ir", "Ir", "Ir", "W", "W", "W", "W", "W", "W", "W", "W", "Ir", "Ir", "Ir", "Ir", "Ir", "Ir", "Ir", "Ir", "Ir", "Ir", "Ir", "Ir"], "cartesian_positions_angstrom": [[-2.234, 8.529, -15.443], [-1.205, 3.551, -15.434], [-10.229, 12.556, -15.434], [0.789, 5.529, -15.413], [-7.215, 9.547, -15.417], [-5.232, 11.549, -15.404], [-8.231, 14.559, -15.399], [-4.223, 6.548, -15.394], [-7.733, 12.045, -14.616], [1.286, 3.014, -14.584], [-1.712, 6.048, -14.583], [-4.72, 9.063, -14.57], [-9.701, 10.064, -14.686], [-3.728, 4.036, -14.653], [-6.744, 7.013, -14.65], [-0.69, 1.055, -14.647], [-9.266, 13.506, -13.063], [-0.194, 4.507, -13.055], [-3.197, 7.609, -13.046], [-6.254, 10.565, -13.049], [-11.193, 11.582, -13.083], [-2.228, 2.518, -13.07], [-8.224, 8.526, -13.035], [-5.306, 5.48, -13.004], [-6.7, 13.153, -12.312], [-5.748, 8.061, -12.271], [-2.744, 5.03, -12.262], [-0.718, 7.048, -12.263], [2.377, 4.009, -12.222], [-8.792, 10.98, -12.16], [-3.75, 10.149, -12.125], [0.247, 2.006, -12.086], [-4.131, 6.619, -10.939], [0.735, 5.497, -10.897], [-8.46, 12.884, -10.709], [-1.379, 3.45, -10.728], [-5.689, 10.056, -10.46], [-0.099, 0.466, -10.176], [1.775, 2.52, -10.158], [-9.725, 9.888, -10.066], [-1.743, 6.34, -10.013], [-2.523, 10.166, -9.992], [-5.935, 11.888, -8.676], [-6.105, 8.183, -8.63], [-10.259, 11.812, -8.522], [-1.888, 4.29, -8.531], [-2.041, 8.23, -8.521], [2.136, 4.093, -8.349], [-8.013, 11.966, -7.252], [-4.095, 8.045, -7.152], [-4.01, 4.102, -7.157], [-4.027, 12.033, -7.113], [0.034, 4.066, -7.057], [-8.014, 15.856, -6.872], [-8.047, 10.026, -5.711], [-8.025, 13.849, -5.61], [-4.003, 6.059, -5.691], [-4.014, 10.028, -5.687], [0.013, 1.99, -5.676], [0.017, 6.088, -5.686], [-6.015, 6.015, -4.253], [-6.015, 10.024, -4.253], [-2.005, 2.005, -4.253], [-2.005, 6.015, -4.253], [-10.024, 10.024, -4.253], [-10.024, 14.034, -4.253], [-6.015, 8.019, -2.835], [-6.015, 12.029, -2.835], [-2.005, 4.01, -2.835], [-2.005, 8.019, -2.835], [-10.024, 12.029, -2.835], [2.005, 4.01, -2.835], [-4.01, 4.01, -1.418], [-4.01, 8.019, -1.418], [0.0, 0.0, -1.418], [0.0, 4.01, -1.418], [-8.019, 8.019, -1.418], [-8.019, 12.029, -1.418], [-4.01, 6.015, 0.0], [-4.01, 10.024, 0.0], [0.0, 2.005, 0.0], [0.0, 6.015, 0.0], [-8.019, 10.024, 0.0], [-8.019, 14.034, 0.0], [-2.005, 2.005, 1.418], [-2.005, 6.015, 1.418], [-10.024, 10.024, 1.418], [2.005, 2.005, 1.418], [-6.015, 6.015, 1.418], [-6.015, 10.024, 1.418], [-2.005, 4.01, 2.835], [-2.005, 8.019, 2.835], [-10.024, 12.029, 2.835], [2.005, 4.01, 2.835], [-6.015, 8.019, 2.835], [-6.015, 12.029, 2.835], [0.0, 0.0, 4.253], [0.0, 4.01, 4.253], [-8.019, 8.019, 4.253], [-8.019, 12.029, 4.253], [-4.01, 4.01, 4.253], [-4.01, 8.019, 4.253], [0.002, 2.0, 5.696], [0.014, 6.025, 5.723], [-7.993, 10.024, 5.655], [-8.05, 14.033, 5.641], [-4.043, 6.028, 5.694], [-4.003, 10.004, 5.672], [-6.035, 13.99, 6.975], [-10.014, 14.036, 7.098], [-5.986, 10.021, 7.088], [-2.045, 6.082, 7.096], [-2.039, 10.034, 7.137], [-1.967, 2.028, 7.165], [-9.968, 11.938, 8.428], [-5.88, 12.063, 8.465], [-1.936, 4.118, 8.556], [-6.177, 8.04, 8.561], [2.02, 3.966, 8.603], [-2.022, 8.055, 8.624], [-7.88, 11.497, 9.672], [-11.939, 12.017, 9.898], [0.096, 7.542, 9.903], [-4.178, 7.936, 9.914], [0.052, 4.386, 10.123], [-8.055, 8.497, 10.225], [-1.242, 2.133, 11.413], [-10.079, 10.75, 11.629], [-5.197, 9.868, 11.719], [-7.98, 12.819, 11.85], [-2.114, 6.817, 11.886], [0.319, 6.177, 11.917], [-7.624, 10.336, 11.948], [-2.125, 9.807, 12.223], [0.403, 0.529, 12.28], [-5.546, 12.355, 12.269], [-4.412, 7.445, 12.306], [1.848, 2.595, 12.352], [-1.406, 4.372, 12.502], [1.956, 4.778, 13.827], [-1.09, 7.897, 13.833], [-9.186, 11.83, 13.848], [-4.001, 10.768, 13.829], [-0.136, 2.703, 13.916], [-6.124, 8.836, 13.857], [-7.13, 13.895, 13.911], [-3.059, 5.721, 13.923], [-8.608, 9.292, 14.611], [-6.605, 11.346, 14.604], [-2.677, 3.234, 14.706], [-5.54, 6.361, 14.704], [-0.507, 5.324, 14.697], [-9.628, 14.326, 14.764], [-3.622, 8.267, 14.736], [-11.649, 12.287, 14.865], [0.914, 3.801, 16.272], [-2.069, 6.82, 16.25], [-5.102, 9.829, 16.201], [-8.105, 12.803, 16.262], [-1.111, 1.788, 16.357], [-4.103, 4.798, 16.329], [-7.106, 7.815, 16.278], [-10.096, 10.802, 16.331], [0.412, 6.307, 17.106], [-2.603, 9.311, 17.078], [-5.608, 12.304, 17.045], [-8.62, 15.305, 17.136], [-1.584, 4.316, 17.064], [-4.583, 7.327, 17.094], [-7.586, 10.32, 17.054], [-10.606, 13.32, 17.117], [-0.087, 2.806, 18.693], [-3.082, 5.816, 18.691], [-6.095, 8.82, 18.679], [-9.093, 11.819, 18.691], [1.896, 4.784, 18.715], [-1.106, 7.798, 18.697], [-4.106, 10.809, 18.677], [-7.112, 13.797, 18.697], [-2.598, 3.299, 19.485], [-5.597, 6.308, 19.476], [-8.604, 9.309, 19.462], [-11.615, 12.314, 19.496], [-0.599, 5.3, 19.508], [-3.596, 8.316, 19.493], [-6.6, 11.309, 19.476], [-9.619, 14.313, 19.525], [-1.097, 1.792, 21.087], [-4.1, 4.806, 21.087], [-7.102, 7.806, 21.062], [-10.106, 10.813, 21.071], [0.907, 3.79, 21.103], [-2.099, 6.808, 21.099], [-5.101, 9.814, 21.085], [-8.107, 12.81, 21.094], [-1.601, 4.289, 21.887], [-4.614, 7.306, 21.888], [-7.617, 10.299, 21.882], [-10.622, 13.306, 21.897], [0.412, 6.316, 21.886], [-2.587, 9.321, 21.888], [-5.584, 12.328, 21.868], [-8.599, 15.33, 21.888]]}, "structure_relaxed_in_r2scan": {"lattice_angstrom": [[4.01, 4.01, 0.0], [-12.029, 12.029, 0.0], [-0.865, -2.778, 38.826]], "species": ["Ir", "Ir", "Ir", "Ir", "Ir", "Ir", "Ir", "Ir", "W", "W", "W", "W", "Ir", "Ir", "Ir", "Ir", "Ir", "Ir", "Ir", "Ir", "W", "W", "W", "W", "Ir", "Ir", "Ir", "Ir", "Ir", "Ir", "Ir", "Ir", "As", "As", "As", "Ga", "Ga", "Ga", "Ga", "Ga", "Ga", "Ga", "As", "As", "As", "As", "As", "As", "Ga", "Ga", "Ga", "Ga", "Ga", "Ga", "As", "As", "As", "As", "As", "As", "Ga", "Ga", "Ga", "Ga", "Ga", "Ga", "As", "As", "As", "As", "As", "As", "Ga", "Ga", "Ga", "Ga", "Ga", "Ga", "As", "As", "As", "As", "As", "As", "Ga", "Ga", "Ga", "Ga", "Ga", "Ga", "As", "As", "As", "As", "As", "As", "Ga", "Ga", "Ga", "Ga", "Ga", "Ga", "As", "As", "As", "As", "As", "As", "Ga", "Ga", "Ga", "Ga", "Ga", "Ga", "As", "As", "As", "As", "As", "As", "Ga", "Ga", "Ga", "Ga", "Ga", "Ga", "As", "Ga", "As", "As", "As", "Ir", "Ir", "As", "Ir", "Ir", "Ir", "As", "Ga", "Ir", "Ir", "Ir", "Ir", "Ir", "Ir", "Ir", "Ir", "W", "Ir", "W", "W", "Ir", "Ir", "Ir", "W", "W", "W", "W", "W", "Ir", "Ir", "Ir", "Ir", "Ir", "Ir", "Ir", "Ir", "Ir", "Ir", "Ir", "Ir", "Ir", "Ir", "Ir", "Ir", "Ir", "Ir", "Ir", "Ir", "Ir", "Ir", "Ir", "Ir", "W", "W", "W", "W", "W", "W", "W", "W", "Ir", "Ir", "Ir", "Ir", "Ir", "Ir", "Ir", "Ir", "Ir", "Ir", "Ir", "Ir"], "cartesian_positions_angstrom": [[-2.229, 8.546, -15.373], [-1.217, 3.564, -15.372], [-10.239, 12.567, -15.386], [0.796, 5.559, -15.364], [-7.218, 9.555, -15.379], [-5.23, 11.565, -15.365], [-8.223, 14.588, -15.359], [-4.223, 6.57, -15.362], [-7.731, 12.057, -14.578], [1.294, 3.036, -14.55], [-1.717, 6.068, -14.519], [-4.723, 9.081, -14.515], [-9.699, 10.071, -14.637], [-3.731, 4.058, -14.613], [-6.74, 7.032, -14.616], [-0.695, 1.075, -14.607], [-9.258, 13.523, -13.031], [-0.193, 4.524, -12.969], [-3.197, 7.617, -12.978], [-6.256, 10.566, -13.012], [-11.199, 11.572, -13.06], [-2.23, 2.542, -13.047], [-8.225, 8.543, -12.998], [-5.299, 5.51, -12.99], [-6.71, 13.148, -12.308], [-5.745, 8.058, -12.259], [-2.735, 5.046, -12.248], [-0.704, 7.081, -12.24], [2.399, 4.047, -12.215], [-8.816, 11.002, -12.145], [-3.742, 10.174, -12.113], [0.252, 2.001, -12.096], [-4.169, 6.594, -10.897], [0.75, 5.551, -10.851], [-8.459, 12.899, -10.704], [-1.341, 3.442, -10.72], [-5.728, 10.079, -10.489], [-0.068, 0.555, -10.134], [1.802, 2.597, -10.218], [-9.706, 9.828, -10.083], [-1.78, 6.404, -10.024], [-2.578, 10.184, -9.963], [-5.922, 11.856, -8.662], [-6.11, 8.195, -8.618], [-10.269, 11.722, -8.514], [-1.868, 4.331, -8.546], [-2.052, 8.254, -8.493], [2.131, 4.075, -8.331], [-8.023, 11.957, -7.269], [-4.109, 8.034, -7.141], [-3.994, 4.096, -7.17], [-4.018, 12.017, -7.096], [0.032, 4.081, -7.042], [-8.014, 15.846, -6.857], [-8.046, 10.023, -5.705], [-8.024, 13.831, -5.605], [-4.002, 6.047, -5.686], [-4.011, 10.017, -5.672], [0.01, 1.995, -5.678], [0.015, 6.097, -5.677], [-6.015, 6.015, -4.253], [-6.015, 10.024, -4.253], [-2.005, 2.005, -4.253], [-2.005, 6.015, -4.253], [-10.024, 10.024, -4.253], [-10.024, 14.034, -4.253], [-6.015, 8.019, -2.835], [-6.015, 12.029, -2.835], [-2.005, 4.01, -2.835], [-2.005, 8.019, -2.835], [-10.024, 12.029, -2.835], [2.005, 4.01, -2.835], [-4.01, 4.01, -1.418], [-4.01, 8.019, -1.418], [0.0, 0.0, -1.418], [0.0, 4.01, -1.418], [-8.019, 8.019, -1.418], [-8.019, 12.029, -1.418], [-4.01, 6.015, 0.0], [-4.01, 10.024, 0.0], [0.0, 2.005, 0.0], [0.0, 6.015, 0.0], [-8.019, 10.024, 0.0], [-8.019, 14.034, 0.0], [-2.005, 2.005, 1.418], [-2.005, 6.015, 1.418], [-10.024, 10.024, 1.418], [2.005, 2.005, 1.418], [-6.015, 6.015, 1.418], [-6.015, 10.024, 1.418], [-2.005, 4.01, 2.835], [-2.005, 8.019, 2.835], [-10.024, 12.029, 2.835], [2.005, 4.01, 2.835], [-6.015, 8.019, 2.835], [-6.015, 12.029, 2.835], [0.0, 0.0, 4.253], [0.0, 4.01, 4.253], [-8.019, 8.019, 4.253], [-8.019, 12.029, 4.253], [-4.01, 4.01, 4.253], [-4.01, 8.019, 4.253], [-0.004, 2.002, 5.686], [0.007, 6.026, 5.709], [-8.005, 10.03, 5.659], [-8.056, 14.042, 5.635], [-4.06, 6.027, 5.691], [-4.017, 10.008, 5.666], [-6.051, 14.012, 6.986], [-10.023, 14.051, 7.088], [-5.998, 10.022, 7.097], [-2.049, 6.092, 7.076], [-2.066, 10.031, 7.142], [-1.976, 2.022, 7.152], [-9.993, 11.982, 8.421], [-5.93, 12.076, 8.461], [-1.941, 4.112, 8.508], [-6.223, 8.04, 8.564], [2.009, 3.976, 8.605], [-2.083, 8.045, 8.612], [-7.927, 11.492, 9.697], [-11.944, 11.941, 9.917], [0.066, 7.59, 9.843], [-4.243, 7.765, 9.928], [0.015, 4.402, 10.086], [-8.14, 8.499, 10.207], [-1.246, 2.151, 11.365], [-10.09, 10.712, 11.679], [-5.186, 9.841, 11.751], [-7.999, 12.826, 11.861], [-2.096, 6.817, 11.992], [0.3, 6.213, 11.821], [-7.615, 10.31, 11.957], [-2.15, 9.737, 12.259], [0.433, 0.574, 12.264], [-5.561, 12.322, 12.307], [-4.426, 7.358, 12.34], [1.841, 2.726, 12.352], [-1.358, 4.369, 12.51], [1.998, 4.807, 13.822], [-1.018, 7.9, 13.87], [-9.187, 11.811, 13.847], [-3.97, 10.764, 13.851], [-0.118, 2.677, 13.928], [-6.121, 8.822, 13.86], [-7.113, 13.854, 13.955], [-3.028, 5.672, 13.962], [-8.599, 9.282, 14.609], [-6.592, 11.321, 14.597], [-2.638, 3.21, 14.733], [-5.494, 6.372, 14.721], [-0.482, 5.282, 14.698], [-9.623, 14.327, 14.741], [-3.598, 8.249, 14.713], [-11.643, 12.264, 14.854], [0.935, 3.781, 16.269], [-2.056, 6.792, 16.249], [-5.082, 9.805, 16.208], [-8.101, 12.788, 16.255], [-1.084, 1.775, 16.37], [-4.087, 4.786, 16.332], [-7.097, 7.8, 16.274], [-10.073, 10.786, 16.316], [0.428, 6.29, 17.091], [-2.581, 9.292, 17.062], [-5.601, 12.285, 17.027], [-8.6, 15.295, 17.112], [-1.566, 4.302, 17.067], [-4.569, 7.306, 17.08], [-7.563, 10.31, 17.048], [-10.596, 13.293, 17.095], [-0.058, 2.793, 18.702], [-3.057, 5.812, 18.696], [-6.072, 8.811, 18.672], [-9.076, 11.808, 18.692], [1.916, 4.771, 18.718], [-1.09, 7.785, 18.699], [-4.092, 10.793, 18.662], [-7.098, 13.779, 18.693], [-2.577, 3.292, 19.448], [-5.578, 6.302, 19.438], [-8.586, 9.293, 19.422], [-11.601, 12.297, 19.457], [-0.577, 5.286, 19.496], [-3.578, 8.306, 19.482], [-6.585, 11.296, 19.456], [-9.598, 14.3, 19.502], [-1.082, 1.777, 21.062], [-4.083, 4.794, 21.057], [-7.084, 7.792, 21.035], [-10.092, 10.793, 21.045], [0.928, 3.783, 21.1], [-2.077, 6.796, 21.09], [-5.084, 9.798, 21.069], [-8.094, 12.8, 21.083], [-1.593, 4.269, 21.836], [-4.594, 7.288, 21.842], [-7.606, 10.277, 21.824], [-10.618, 13.283, 21.845], [0.443, 6.314, 21.838], [-2.559, 9.319, 21.825], [-5.564, 12.314, 21.816], [-8.578, 15.326, 21.839]]}}, {"contact_face": "(10-10)", "contact_strains_percent": [4.5, -4.7], "area_angstrom2": 96.5, "formula": "As45Ga50Ir80W24", "electron_barrier_eV": 0.62, "hole_barrier_eV": 0.61, "interface_energy_J_per_m2": 1.55, "rough_electron_barriers_at_the_semiconductors_upper_and_lower_faces_from_the_field_in_its_middle_eV": [0.53, 0.71], "k_mesh": [4, 4, 1], "largest_force_eV_per_angstrom": 0.099, "relaxation_settled": true, "thickest_mixed_layer_angstrom": 0.0, "contact_atoms": 104, "contact_atoms_over_3.6_angstrom_from_the_semiconductors": 69, "structure_from_the_learned_potential": {"lattice_angstrom": [[4.01, 8.019, 0.0], [-8.019, 8.019, 0.0], [2.681, 0.498, 37.473]], "species": ["Ir", "Ir", "Ir", "Ir", "Ir", "Ir", "Ir", "Ir", "W", "W", "W", "W", "Ir", "Ir", "Ir", "Ir", "Ir", "Ir", "Ir", "Ir", "W", "W", "W", "W", "Ir", "Ir", "Ir", "Ir", "Ir", "Ir", "Ir", "Ir", "As", "As", "As", "Ga", "Ga", "Ga", "Ga", "Ga", "Ga", "Ga", "As", "As", "As", "As", "As", "As", "Ga", "Ga", "Ga", "Ga", "Ga", "Ga", "As", "As", "As", "As", "As", "As", "Ga", "Ga", "Ga", "Ga", "Ga", "Ga", "As", "As", "As", "As", "As", "As", "Ga", "Ga", "Ga", "Ga", "Ga", "Ga", "As", "As", "As", "As", "As", "As", "Ga", "Ga", "Ga", "Ga", "Ga", "Ga", "As", "As", "As", "As", "As", "As", "Ga", "Ga", "Ga", "Ga", "Ga", "Ga", "As", "As", "As", "As", "As", "As", "Ga", "Ga", "Ga", "Ga", "Ga", "Ga", "As", "As", "As", "As", "As", "As", "Ga", "Ga", "Ga", "Ga", "Ga", "Ga", "Ga", "Ir", "Ir", "Ir", "Ir", "Ir", "Ir", "Ir", "Ir", "Ir", "Ir", "Ir", "Ir", "Ir", "Ir", "Ir", "Ir", "W", "W", "W", "W", "Ir", "Ir", "Ir", "Ir", "W", "W", "W", "W", "Ir", "Ir", "Ir", "Ir", "Ir", "Ir", "Ir", "Ir", "Ir", "Ir", "Ir", "Ir", "Ir", "Ir", "Ir", "Ir", "Ir", "Ir", "Ir", "Ir", "Ir", "Ir", "Ir", "Ir", "W", "W", "W", "W", "W", "W", "W", "W", "Ir", "Ir", "Ir", "Ir", "Ir", "Ir", "Ir", "Ir", "Ir", "Ir", "Ir", "Ir"], "cartesian_positions_angstrom": [[-6.422, 11.254, -15.439], [1.053, 8.228, -15.427], [-0.942, 4.213, -15.417], [-5.963, 6.215, -15.409], [-4.413, 15.258, -15.411], [-1.406, 9.231, -15.399], [-3.415, 5.226, -15.372], [-3.953, 10.218, -15.369], [-0.653, 1.719, -14.581], [-3.696, 7.718, -14.525], [-1.675, 11.715, -14.506], [1.34, 5.741, -14.513], [-4.17, 12.748, -14.613], [-6.209, 8.74, -14.591], [0.811, 10.729, -14.583], [-1.16, 6.717, -14.575], [2.309, 7.775, -13.116], [0.355, 3.734, -13.093], [-4.742, 5.672, -13.054], [-2.623, 9.698, -13.027], [-2.176, 4.718, -13.037], [-5.199, 10.804, -13.029], [-0.17, 8.683, -13.002], [-3.168, 14.74, -12.996], [-1.89, 2.264, -12.256], [-4.896, 8.275, -12.258], [-5.379, 13.329, -12.217], [-2.499, 7.136, -12.197], [-2.964, 12.233, -12.182], [-7.391, 9.234, -12.134], [0.052, 6.278, -12.086], [-0.4, 11.127, -12.032], [-3.84, 10.176, -10.887], [-3.753, 5.356, -10.849], [-0.241, 3.269, -10.809], [3.288, 7.593, -10.815], [-2.268, 13.817, -10.247], [1.494, 5.786, -10.008], [-1.338, 6.156, -9.979], [1.294, 10.186, -9.944], [-6.197, 9.8, -9.963], [-1.489, 10.207, -9.946], [1.986, 8.027, -8.641], [-1.901, 8.113, -8.608], [-6.035, 7.801, -8.601], [-6.065, 11.907, -8.505], [-2.038, 4.118, -8.468], [-2.012, 12.074, -8.426], [-3.986, 8.011, -7.196], [-4.015, 16.001, -7.135], [-4.039, 12.008, -7.09], [-0.031, 3.935, -7.066], [-4.023, 4.132, -7.034], [-0.042, 8.021, -7.051], [-0.005, 1.945, -5.666], [0.009, 5.987, -5.68], [0.023, 10.063, -5.686], [-4.0, 6.096, -5.64], [-4.022, 9.992, -5.708], [-4.032, 14.02, -5.681], [-6.015, 6.015, -4.253], [-6.015, 10.024, -4.253], [2.005, 6.015, -4.253], [-2.005, 2.005, -4.253], [-2.005, 6.015, -4.253], [-2.005, 10.024, -4.253], [-6.015, 8.019, -2.835], [2.005, 4.01, -2.835], [2.005, 8.019, -2.835], [-2.005, 4.01, -2.835], [-2.005, 8.019, -2.835], [-2.005, 12.029, -2.835], [-4.01, 4.01, -1.418], [-4.01, 8.019, -1.418], [-4.01, 12.029, -1.418], [0.0, 0.0, -1.418], [0.0, 4.01, -1.418], [0.0, 8.019, -1.418], [-4.01, 6.015, 0.0], [-4.01, 10.024, 0.0], [-4.01, 14.034, 0.0], [0.0, 2.005, 0.0], [0.0, 6.015, 0.0], [0.0, 10.024, 0.0], [-2.005, 2.005, 1.418], [-2.005, 6.015, 1.418], [-2.005, 10.024, 1.418], [-6.015, 6.015, 1.418], [-6.015, 10.024, 1.418], [2.005, 6.015, 1.418], [-2.005, 4.01, 2.835], [-2.005, 8.019, 2.835], [-2.005, 12.029, 2.835], [-6.015, 8.019, 2.835], [2.005, 4.01, 2.835], [2.005, 8.019, 2.835], [0.0, 0.0, 4.253], [0.0, 4.01, 4.253], [0.0, 8.019, 4.253], [-4.01, 4.01, 4.253], [-4.01, 8.019, 4.253], [-4.01, 12.029, 4.253], [-0.031, 2.001, 5.732], [-0.105, 6.004, 5.678], [0.06, 10.025, 5.683], [-4.027, 6.014, 5.661], [-3.869, 10.056, 5.693], [-4.123, 14.011, 5.67], [-5.928, 10.018, 6.955], [-6.098, 6.09, 6.96], [1.863, 5.845, 7.083], [-2.078, 6.079, 7.178], [-1.849, 10.078, 7.206], [1.965, 10.04, 7.26], [-5.659, 8.043, 8.311], [1.705, 3.802, 8.586], [1.892, 7.77, 8.629], [-1.897, 12.293, 8.608], [-1.644, 8.018, 8.699], [-2.442, 4.177, 8.712], [-4.196, 7.112, 10.152], [0.13, 5.215, 10.194], [-1.246, 1.517, 10.33], [-2.886, 10.903, 10.327], [-4.868, 12.709, 10.258], [-7.026, 8.139, 10.273], [-0.084, 10.136, 10.39], [0.187, 7.67, 10.344], [-4.269, 4.596, 10.383], [-2.688, 13.685, 10.943], [2.769, 7.043, 10.904], [0.817, 2.793, 10.907], [-4.882, 9.576, 11.011], [-2.28, 8.608, 10.964], [-1.771, 3.81, 10.998], [-3.325, 6.573, 12.511], [1.254, 9.701, 12.521], [-0.687, 5.852, 12.521], [-1.27, 10.73, 12.533], [1.786, 4.783, 12.508], [-5.786, 7.662, 12.596], [-3.769, 11.721, 12.559], [-0.208, 0.773, 12.641], [-3.996, 14.248, 13.249], [-6.008, 10.257, 13.278], [-0.991, 8.242, 13.279], [-3.026, 4.171, 13.296], [-3.517, 9.166, 13.3], [-0.485, 3.286, 13.308], [-1.523, 13.2, 13.337], [1.549, 7.246, 13.34], [-2.527, 11.209, 14.881], [-4.504, 7.195, 14.861], [2.527, 9.251, 14.892], [0.508, 5.243, 14.842], [-5.018, 12.238, 14.91], [-6.995, 8.228, 14.936], [-0.002, 10.221, 14.91], [-2.005, 6.214, 14.9], [-2.764, 13.718, 15.723], [-4.77, 9.716, 15.724], [-1.769, 3.709, 15.706], [0.243, 7.716, 15.727], [-4.251, 4.716, 15.733], [-2.24, 8.726, 15.697], [0.768, 2.736, 15.73], [2.773, 6.742, 15.722], [-3.77, 11.722, 17.284], [-5.769, 7.715, 17.292], [1.241, 9.726, 17.287], [-0.762, 5.713, 17.276], [-1.242, 10.727, 17.282], [-3.24, 6.724, 17.281], [-0.234, 0.721, 17.287], [1.768, 4.728, 17.29], [-3.004, 4.214, 18.108], [-1.0, 8.221, 18.111], [-6.013, 10.232, 18.107], [-4.006, 14.24, 18.1], [-1.502, 13.231, 18.11], [-3.506, 9.221, 18.104], [-0.5, 3.218, 18.108], [1.506, 7.223, 18.11], [0.003, 10.225, 19.676], [-2.006, 6.218, 19.669], [-7.016, 8.224, 19.67], [-5.01, 12.238, 19.666], [-2.496, 11.229, 19.681], [-4.506, 7.216, 19.676], [2.505, 9.227, 19.678], [0.496, 5.219, 19.684], [-4.263, 4.698, 20.508], [-2.263, 8.715, 20.507], [0.74, 2.706, 20.505], [2.746, 6.713, 20.504], [-1.745, 3.725, 20.505], [0.263, 7.731, 20.51], [-4.742, 9.737, 20.495], [-2.735, 13.752, 20.506]]}, "structure_relaxed_in_r2scan": {"lattice_angstrom": [[4.01, 8.019, 0.0], [-8.019, 8.019, 0.0], [2.675, 0.493, 37.453]], "species": ["Ir", "Ir", "Ir", "Ir", "Ir", "Ir", "Ir", "Ir", "W", "W", "W", "W", "Ir", "Ir", "Ir", "Ir", "Ir", "Ir", "Ir", "Ir", "W", "W", "W", "W", "Ir", "Ir", "Ir", "Ir", "Ir", "Ir", "Ir", "Ir", "As", "As", "As", "Ga", "Ga", "Ga", "Ga", "Ga", "Ga", "Ga", "As", "As", "As", "As", "As", "As", "Ga", "Ga", "Ga", "Ga", "Ga", "Ga", "As", "As", "As", "As", "As", "As", "Ga", "Ga", "Ga", "Ga", "Ga", "Ga", "As", "As", "As", "As", "As", "As", "Ga", "Ga", "Ga", "Ga", "Ga", "Ga", "As", "As", "As", "As", "As", "As", "Ga", "Ga", "Ga", "Ga", "Ga", "Ga", "As", "As", "As", "As", "As", "As", "Ga", "Ga", "Ga", "Ga", "Ga", "Ga", "As", "As", "As", "As", "As", "As", "Ga", "Ga", "Ga", "Ga", "Ga", "Ga", "As", "As", "As", "As", "As", "As", "Ga", "Ga", "Ga", "Ga", "Ga", "Ga", "Ga", "Ir", "Ir", "Ir", "Ir", "Ir", "Ir", "Ir", "Ir", "Ir", "Ir", "Ir", "Ir", "Ir", "Ir", "Ir", "Ir", "W", "W", "W", "W", "Ir", "Ir", "Ir", "Ir", "W", "W", "W", "W", "Ir", "Ir", "Ir", "Ir", "Ir", "Ir", "Ir", "Ir", "Ir", "Ir", "Ir", "Ir", "Ir", "Ir", "Ir", "Ir", "Ir", "Ir", "Ir", "Ir", "Ir", "Ir", "Ir", "Ir", "W", "W", "W", "W", "W", "W", "W", "W", "Ir", "Ir", "Ir", "Ir", "Ir", "Ir", "Ir", "Ir", "Ir", "Ir", "Ir", "Ir"], "cartesian_positions_angstrom": [[-6.414, 11.241, -15.448], [1.068, 8.212, -15.444], [-0.934, 4.203, -15.43], [-5.957, 6.201, -15.424], [-4.406, 15.24, -15.425], [-1.399, 9.218, -15.412], [-3.411, 5.201, -15.408], [-3.941, 10.213, -15.399], [-0.646, 1.708, -14.59], [-3.684, 7.709, -14.543], [-1.671, 11.702, -14.52], [1.345, 5.722, -14.503], [-4.177, 12.729, -14.615], [-6.2, 8.727, -14.611], [0.827, 10.712, -14.588], [-1.153, 6.704, -14.597], [2.31, 7.784, -13.147], [0.361, 3.692, -13.118], [-4.694, 5.666, -13.112], [-2.645, 9.687, -13.064], [-2.182, 4.71, -13.052], [-5.184, 10.787, -13.03], [-0.179, 8.66, -12.996], [-3.138, 14.739, -13.016], [-1.885, 2.245, -12.266], [-4.899, 8.218, -12.28], [-5.367, 13.346, -12.223], [-2.476, 7.167, -12.222], [-2.915, 12.257, -12.205], [-7.399, 9.2, -12.121], [0.055, 6.234, -12.113], [-0.412, 11.101, -12.04], [-3.83, 10.167, -10.918], [-3.769, 5.398, -10.874], [-0.244, 3.282, -10.831], [3.28, 7.511, -10.846], [-2.244, 13.794, -10.198], [1.465, 5.754, -10.029], [-1.328, 6.222, -9.971], [1.287, 10.201, -9.94], [-6.173, 9.781, -9.978], [-1.521, 10.269, -9.906], [1.969, 8.053, -8.643], [-1.899, 8.149, -8.565], [-6.024, 7.804, -8.583], [-6.075, 11.893, -8.507], [-2.037, 4.158, -8.48], [-2.025, 12.101, -8.368], [-3.982, 8.016, -7.174], [-4.029, 16.021, -7.146], [-4.065, 12.017, -7.065], [-0.041, 3.938, -7.068], [-4.008, 4.142, -7.02], [-0.014, 8.017, -7.042], [-0.005, 1.953, -5.661], [0.006, 5.985, -5.672], [0.024, 10.068, -5.678], [-3.998, 6.102, -5.625], [-4.025, 9.998, -5.689], [-4.034, 14.038, -5.678], [-6.015, 6.015, -4.253], [-6.015, 10.024, -4.253], [2.005, 6.015, -4.253], [-2.005, 2.005, -4.253], [-2.005, 6.015, -4.253], [-2.005, 10.024, -4.253], [-6.015, 8.019, -2.835], [2.005, 4.01, -2.835], [2.005, 8.019, -2.835], [-2.005, 4.01, -2.835], [-2.005, 8.019, -2.835], [-2.005, 12.029, -2.835], [-4.01, 4.01, -1.418], [-4.01, 8.019, -1.418], [-4.01, 12.029, -1.418], [0.0, 0.0, -1.418], [0.0, 4.01, -1.418], [0.0, 8.019, -1.418], [-4.01, 6.015, 0.0], [-4.01, 10.024, 0.0], [-4.01, 14.034, 0.0], [0.0, 2.005, 0.0], [0.0, 6.015, 0.0], [0.0, 10.024, 0.0], [-2.005, 2.005, 1.418], [-2.005, 6.015, 1.418], [-2.005, 10.024, 1.418], [-6.015, 6.015, 1.418], [-6.015, 10.024, 1.418], [2.005, 6.015, 1.418], [-2.005, 4.01, 2.835], [-2.005, 8.019, 2.835], [-2.005, 12.029, 2.835], [-6.015, 8.019, 2.835], [2.005, 4.01, 2.835], [2.005, 8.019, 2.835], [0.0, 0.0, 4.253], [0.0, 4.01, 4.253], [0.0, 8.019, 4.253], [-4.01, 4.01, 4.253], [-4.01, 8.019, 4.253], [-4.01, 12.029, 4.253], [-0.062, 2.0, 5.708], [-0.103, 6.016, 5.667], [0.037, 10.027, 5.691], [-3.978, 6.023, 5.656], [-3.887, 10.056, 5.69], [-4.08, 14.025, 5.669], [-5.969, 10.044, 6.926], [-6.029, 6.153, 6.946], [1.887, 5.877, 7.038], [-2.046, 6.087, 7.219], [-1.882, 10.097, 7.236], [1.95, 10.045, 7.273], [-5.687, 8.11, 8.317], [1.668, 3.86, 8.47], [1.907, 7.749, 8.641], [-1.872, 12.378, 8.602], [-1.624, 8.043, 8.717], [-2.43, 4.157, 8.711], [-4.267, 7.15, 10.225], [0.237, 5.171, 10.263], [-1.334, 1.409, 10.388], [-2.711, 10.948, 10.387], [-4.878, 12.435, 10.253], [-7.088, 8.072, 10.244], [-0.041, 10.144, 10.4], [0.19, 7.673, 10.391], [-4.225, 4.613, 10.409], [-2.696, 13.645, 10.933], [2.737, 6.824, 10.906], [0.779, 2.646, 10.944], [-4.802, 9.725, 11.014], [-2.286, 8.601, 10.978], [-1.74, 3.764, 10.992], [-3.313, 6.579, 12.509], [1.254, 9.696, 12.548], [-0.702, 5.81, 12.515], [-1.257, 10.708, 12.552], [1.749, 4.724, 12.498], [-5.756, 7.671, 12.518], [-3.733, 11.712, 12.586], [-0.262, 0.7, 12.605], [-3.997, 14.222, 13.209], [-6.01, 10.218, 13.25], [-0.998, 8.208, 13.249], [-3.012, 4.178, 13.243], [-3.51, 9.142, 13.287], [-0.495, 3.25, 13.285], [-1.52, 13.201, 13.311], [1.537, 7.208, 13.302], [-2.514, 11.202, 14.86], [-4.508, 7.181, 14.823], [2.519, 9.216, 14.859], [0.506, 5.217, 14.814], [-5.023, 12.213, 14.906], [-6.995, 8.211, 14.91], [0.003, 10.209, 14.914], [-2.005, 6.195, 14.882], [-2.759, 13.705, 15.71], [-4.765, 9.696, 15.717], [-1.772, 3.683, 15.692], [0.257, 7.696, 15.712], [-4.259, 4.701, 15.717], [-2.23, 8.714, 15.688], [0.766, 2.71, 15.717], [2.768, 6.716, 15.708], [-3.772, 11.707, 17.254], [-5.764, 7.705, 17.258], [1.248, 9.716, 17.26], [-0.757, 5.699, 17.243], [-1.241, 10.706, 17.261], [-3.244, 6.702, 17.245], [-0.233, 0.696, 17.253], [1.76, 4.702, 17.257], [-3.003, 4.198, 18.092], [-0.997, 8.202, 18.096], [-6.011, 10.214, 18.088], [-4.007, 14.221, 18.082], [-1.504, 13.219, 18.083], [-3.505, 9.204, 18.081], [-0.498, 3.201, 18.08], [1.512, 7.204, 18.085], [0.008, 10.206, 19.647], [-2.002, 6.202, 19.638], [-7.014, 8.208, 19.64], [-5.003, 12.223, 19.646], [-2.493, 11.218, 19.651], [-4.505, 7.198, 19.647], [2.511, 9.21, 19.652], [0.499, 5.199, 19.652], [-4.257, 4.687, 20.482], [-2.255, 8.701, 20.478], [0.746, 2.689, 20.472], [2.752, 6.704, 20.475], [-1.753, 3.7, 20.476], [0.257, 7.706, 20.48], [-4.746, 9.713, 20.467], [-2.738, 13.734, 20.473]]}}], "notes_on_the_results": {"notes": ["the search could add or remove atoms at the chemical potentials given, as if from a reservoir, and the interface energy includes what that gained; had the two crystals been their only source, with pure elements left over, the same cells would give 1.81 J/m², or less if those elements reacted in turn", "the calculated gap is 0.2 to 0.4 eV narrower than the measured one"]}, "run_times": ["structure search with the learned potential PET-MAD, 4 runs (156 to 203 atoms): 885 to 1,101 s each on 16 vCPUs (AMD EPYC, Intel Xeon).", "r²SCAN relaxation in our DFT code (182 atoms): 964 s on 16 vCPUs (Intel Xeon).", "r²SCAN single point in our DFT code (182 atoms): 599 s on 60 vCPUs (AMD EPYC).", "r²SCAN relaxation in our DFT code, 2 runs (199 to 203 atoms): 259 to 335 s each on 60 vCPUs (AMD EPYC).", "r²SCAN single point in our DFT code, 2 runs (199 to 203 atoms): 307 to 1,017 s each on 60 vCPUs (AMD EPYC, Intel Xeon)."]}